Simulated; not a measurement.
{"formula": "C17H15ClN2O5", "space_group": "P-1", "property": "spin–orbit splittings at the band edges", "method": {"name": "r²SCAN with spin–orbit coupling", "program": "dft", "known_error": "In our tests on 11 semiconductors with no atom heavier than tellurium, r²SCAN's split-off energies were typically 5% under the measured ones (in Carrier and Wei, arXiv:cond-mat/0403409), while its gaps are usually too narrow, and its spin splittings have had only one test against measurement (Sakano et al., arXiv:1205.3005)."}, "notes": ["The bands, and so the gap, were made self-consistent with spin–orbit coupling, with no atom moved.", "The crystal has an inversion, which with time reversal keeps every level twofold, so no band's spins are split.", "Coordinates of k are in the reciprocal axes of the conventional cell."], "caution": "The crystal's structure or ground state is in some doubt; see the notes after the results.", "values": {"r²SCAN_gap_without_the_coupling_eV": 1.93, "r²SCAN_gap_with_the_coupling_eV": 1.93, "valence_top_at": "zone-boundary point k = (0, 0.5, 0)", "conduction_bottom_at": "zone-boundary point k = (0, 0.5, 0)", "valence_spin_splitting_meV": 0, "valence_spin_splitting_coefficient_α_eV_Å": 0, "conduction_spin_splitting_meV": 0, "conduction_spin_splitting_coefficient_α_eV_Å": 0}, "structure": {"cell": {"a": 6.984, "b": 7.641, "c": 15.925, "alpha": 84.17, "beta": 83.4, "gamma": 66.06}, "sites": [["C", "2i", 0.0648, 0.4158, 0.171], ["C", "2i", 0.065, 0.7145, 0.3366], ["C", "2i", 0.0718, 0.2372, 0.2042], ["C", "2i", 0.0928, 0.509, 0.6131], ["C", "2i", 0.1014, 0.9779, 0.7248], ["C", "2i", 0.0963, 0.3548, 0.415], ["C", "2i", 0.106, 0.798, 0.7661], ["C", "2i", 0.1106, 0.3332, 0.6516], ["C", "2i", 0.1127, 0.1624, 0.4519], ["C", "2i", 0.1356, 0.4353, 0.8332], ["C", "2i", 0.2356, 0.1646, 0.9304], ["C", "2i", 0.2541, 0.5834, 0.367], ["C", "2i", 0.2597, 0.9609, 0.9392], ["C", "2i", 0.2665, 0.4086, 0.4055], ["C", "2i", 0.2661, 0.5726, 0.087], ["C", "2i", 0.3019, 0.6457, 0.7739], ["C", "2i", 0.3156, 0.4672, 0.8071], ["H", "2i", 0.0415, 0.8438, 0.5405], ["H", "2i", 0.1123, 0.9522, 0.9282], ["H", "2i", 0.1778, 0.1303, 0.5135], ["H", "2i", 0.1808, 0.5792, 0.0326], ["H", "2i", 0.2168, 0.0498, 0.4106], ["H", "2i", 0.2288, 0.5456, 0.6049], ["H", "2i", 0.2563, 0.9823, 0.7116], ["H", "2i", 0.2107, 0.7112, 0.1145], ["H", "2i", 0.2606, 0.235, 0.6734], ["H", "2i", 0.3093, 0.9002, 1.0016], ["H", "2i", 0.3889, 0.6213, 0.36], ["H", "2i", 0.3783, 0.8802, 0.8909], ["H", "2i", 0.4331, 0.5242, 0.0675], ["H", "2i", 0.4431, 0.6685, 0.7517], ["H", "2i", 0.4659, 0.3463, 0.8103], ["O", "2i", 0.1532, 0.2498, 0.855], ["O", "2i", 0.2503, 0.4289, 0.1497], ["O", "2i", 0.2754, 0.2505, 0.9803], ["O", "2i", 0.3285, 0.9685, 0.1477], ["O", "2i", 0.3996, 0.0777, 0.2551], ["N", "2i", 0.0691, 0.8845, 0.2962], ["N", "2i", 0.2819, 0.0809, 0.2034], ["Cl", "2i", 0.4962, 0.7499, 0.5563]], "relaxed_in": "r²SCAN+rVV10", "starting_structure": "a measured one from the Crystallography Open Database"}, "ground_state": {"method": "r²SCAN+rVV10", "program": "dft", "energy_above_hull_meV_per_atom": 360, "magnetic_order": "none"}, "notes_on_the_results": {"notes": ["Without the coupling, neither edge is a threefold level that lies clear of the other bands, so no split-off energy is given.", "The remaining notes are on the crystal's structure and ground state.", "Its volume ends 9% smaller and its cell's c ends 8% shorter than in the measured structure from which it began. The calculation leaves out thermal and zero-point expansion.", "In our tests on crystals of molecules, so narrow a gap in r²SCAN+rVV10 was typically 25 to 40% narrower than HSE06's, which may itself be too narrow."]}, "run_times": {"this_property": ["r²SCAN single point, 2 runs (80 atoms): 13 s (18 k-points) and 18 s (60 k-points) on 16 vCPUs.", "r²SCAN single point with band energies, 2 runs (80 atoms, 18 k-points): 23 s (bands at 15 k-points) and 26 s (bands at 72 k-points) on 16 vCPUs.", "r²SCAN+SOC single point with band energies (80 atoms, 18 k-points, with a search for the band edges over many further k-points): 51 s on 16 vCPUs (Intel Xeon).", "Together these used 35 vCPU-minutes."]}}